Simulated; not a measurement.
{"formula": "Ba4Cu3Ge20", "space_group": "Pm-3n", "property": "sound speeds, the Debye temperature, and rough estimates of the thermal conductivity", "method": {"name": "Christoffel's equation for sound, starting from the crystal as relaxed in r²SCAN+D4", "program": "dft", "run_in": "r²SCAN+D4", "by_quantity": ["Debye temperature, longitudinal speed of sound, transverse speed of sound: r²SCAN+D4, from the elastic constants"], "in_general": "The elastic constants, from strained cells in the ground state's own method, give the speeds and the Debye temperature. Cahill's model gives the conductivity of a glass, and Slack's formula a rough one for the crystal, with no scattering calculated and the anharmonicity guessed from Poisson's ratio. In our test on 51 measured crystals, with r²SCAN's elastic constants, Slack's was typically off by a factor of 2.6, either way. The ground state's own program gives the stresses. Our own scripts fit the elastic constants to them, and apply the published formulas."}, "caution": "Some of these results are doubtful; see the notes after them.", "values": {"longitudinal_sound_speed_of_a_polycrystal_in_km/s": 4.31, "shear_sound_speed_of_a_polycrystal_in_km/s": 2.37, "Debye_mean_of_the_sound_speeds_in_km/s": 2.63, "highest_sound_speed_in_any_direction_in_km/s": 4.47, "lowest_sound_speed_in_any_direction_in_km/s": 2.08, "acoustic_impedance_of_a_polycrystal_in_MRayl": 26.0, "Debye_temperature_from_the_elastic_constants_in_K": 278, "least_lattice_thermal_conductivity_at_300_K_by_Cahill's_model_in_W/(m_K)": 0.6, "lattice_thermal_conductivity_at_300_K_by_Slack's_formula_in_W/(m_K)": null}, "structure": {"cell": {"a": 10.646}, "sites": [["Ba", "2a", 0, 0, 0], ["Ba", "6c", 0.25, 0, 0.5], ["Cu", "6d", 0.25, 0.5, 0], ["Ge", "16i", 0.1832, 0.1832, 0.1832], ["Ge", "24k", 0, 0.1197, 0.3165]], "relaxed_in": "r²SCAN+D4", "starting_structure": "a measured one from the Crystallography Open Database"}, "notes_on_the_results": {"notes": ["Sound, from the elastic constants by the DFT code's r²SCAN+D4: in a polycrystal 4.31 km/s lengthwise and 2.37 in shear, from a bulk modulus of 67.0 GPa, a shear modulus of 33.8 GPa and a density of 6.03 g/cm³. Its acoustic impedance is 26.0 MRayl.", "The three waves' speeds in km/s are 4.11, 2.57 and 2.57 along a. Over all directions they range from 2.08 to 4.47.", "Debye temperature: 278 K, from a mean speed of 2.63 km/s, which is over the single crystal's directions and weights the slowest waves most.", "Cahill's model gives 0.60 W/(m K) at 300 K for the conductivity that its lattice would have as a glass, which is roughly the least that it could have.", "In r²SCAN+D4 it is a metal, whose electrons carry and scatter heat, so Slack's estimate is left out.", "A strain moves atoms by up to 0.09 Å, so a constant may depend on the strain's size.", "A scan of these strained cells with the program dftd4 found no sharp step in D4."]}, "run_times": {"this_calculation": ["r²SCAN+D4 relaxation in a fixed cell for the elastic constants, 3 runs (54 atoms, 7×7×7 k-mesh): from 3.5 min (2 steps) to 1.9 h (7 steps) on 16 vCPUs, summing to 3.8 h.", "r²SCAN+D4 single point for the elastic constants (54 atoms, 7×7×7 k-mesh): 2.7 min on 16 vCPUs (AMD EPYC).", "dftd4, D4 dispersion coefficients under strain (54 atoms): 2 s on 4 vCPUs (Intel Xeon).", "Together these used 62 vCPU-hours."]}}